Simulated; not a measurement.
{"formula": "C7H13BCl3NTi", "space_group": "P2_1", "property": "refractive index and optical absorption", "method": {"name": "r²SCAN+rVV10 by independent particles, moved to HSE06's gap, without excitons, local fields, phonons or spin–orbit coupling", "program": "dft", "known_error": "In our tests on three crystals of molecules or rare-gas atoms the refractive index was 6 to 9% too high, partly because their relaxed cells are denser than the measured ones."}, "notes": ["The onsets rest on HSE06's gap, which is too narrow in such crystals, and leave out excitons, which lower a real edge and so take back much of that error, or reverse it. In our two tests, that gap lay 0.3 and 0.4 eV above the measured edge of absorption.", "Coordinates of k are in the reciprocal axes of the conventional cell.", "The remaining notes are on the crystal's structure and ground state.", "In a crystal of molecules, the gap in r²SCAN+rVV10 was typically 35 to 45% narrower than by G₀W₀ in our tests."], "caution": "The crystal's structure or ground state is in some doubt; see the notes after the results.", "structure": {"cell": {"a": 6.549, "b": 12.333, "c": 7.514, "beta": 105.86}, "sites": [["N", "2a", 0.2106, 0.0025, 0.4648], ["H", "2a", -0.0047, -0.0009, 0.1996], ["H", "2a", 0.0762, 0.1304, 0.2877], ["H", "2a", 0.1334, 0.8357, 0.3829], ["H", "2a", 0.2542, 0.0467, 0.2098], ["H", "2a", 0.2847, 0.2304, 0.5421], ["H", "2a", 0.2711, 0.6945, 0.6633], ["H", "2a", 0.3335, 0.4455, 0], ["H", "2a", 0.3531, 0.7484, 0.8906], ["H", "2a", 0.4206, 0.2136, 0.7774], ["H", "2a", 0.4627, 0.2353, 0.2411], ["H", "2a", 0.4468, 0.6911, 0.3933], ["H", "2a", 0.4284, 0.9173, 0.0549], ["H", "2a", 0.5005, 0.0532, 0.0258], ["Ti", "2a", 0.015, 0.968, 0.6674], ["B", "2a", 0.3436, 0.0575, 0.6298], ["C", "2a", 0.1282, 0.0472, 0.2795], ["C", "2a", 0.2076, 0.8906, 0.4942], ["C", "2a", 0.3264, 0.8665, 0.6753], ["C", "2a", 0.4013, 0.1802, 0.6391], ["C", "2a", 0.3721, 0.7549, 0.7512], ["C", "2a", 0.3921, 0.9656, 0.7712], ["C", "2a", 0.4992, 0.4707, 0.0269], ["Cl", "2a", 0.0073, 0.6278, 0.1933], ["Cl", "2a", 0.0421, 0.343, 0.1362], ["Cl", "2a", 0.2796, 0.4663, 0.5698]], "relaxed_in": "r²SCAN+rVV10", "starting_structure": "a measured one from the Crystallography Open Database"}, "values": {"refractive_index_at_long_wavelengths": 1.77, "electronic_permittivity": 3.14, "refractive_index_at_589_nm": 1.83, "refractive_index_at_589_nm_by_polarisation": {"along b": 1.8, "at 25° from c": 1.81, "at 41° from a": 1.87}, "birefringence_at_long_wavelengths": 0.048, "birefringence_at_589_nm": 0.069, "abbe_number": 15, "onset_of_direct_absorption_at_1_per_μm_eV": 3.01, "onset_above_band_gap_eV": 0.02, "onset_of_direct_absorption_at_10_per_μm_eV": 4.18, "direct_absorption_at_589_nm_per_μm": 0, "efficiency_of_an_ideal_solar_cell_0.5_μm_thick_by_direct_absorption_percent": 3.6}, "ground_state": {"method": "r²SCAN+rVV10", "program": "dft", "energy_above_hull_meV_per_atom": 126, "magnetic_order": "none"}, "notes_on_the_results": {"notes": ["Every transition is moved up by 0.98 eV, which makes the least direct gap 3.01 eV, as in HSE06. The band gap in HSE06 is 2.99 eV, and without phonons nothing is absorbed between the two.", "The transition across r²SCAN+rVV10's least direct gap, at the zone-boundary point k = (0.5, 0, 0), is weak: its Kane energy 2|p|²/m is 0.04 eV, as a mean over polarisations. Several states lie at each end, and the Kane energy is summed over those at one end. The first transition at that point whose mean Kane energy is 1 eV or more lies 1.94 eV higher.", "The polarisations' onsets lie close together: their spread, from where one reaches 1 per μm to where all do, is 0.01 eV.", "Up to 10 eV, the mean ε₂, smoothed by 0.1 eV, has 7 peaks, of which the lowest in energy and the most prominent are 0.65 at 3.2 eV, 4.5 at 5.1 eV, 3.0 at 5.7 eV and 2.6 at 7.5 eV.", "Sunlight (AM1.5G) offers 1.9 mA/cm² above the band gap of 2.99 eV, of which a film 500 nm thick on a mirror, with no reflection at its front, absorbs 1.5. With only the radiative loss of a perfect absorber with that gap, a film's efficiency would be 3.6%.", "The remaining notes are on the crystal's structure and ground state.", "The crystal's relaxation moved far from the starting structure.", "Its volume ends 6% smaller than in the measured structure from which it began. The calculation leaves out thermal and zero-point expansion."]}, "run_times": {"this_property": ["HSE06 single point with band energies (52 atoms, 18 k-points, bands at 6 k-points): 31 s on 32 vCPUs (AMD EPYC).", "r²SCAN+rVV10 single point with independent-particle optics (52 atoms, 40 k-points, 227 bands, k·p interpolation between the k-points): 60 s on 16 vCPUs (AMD EPYC).", "r²SCAN+rVV10 single point with independent-particle optics (52 atoms, 40 k-points, 1 k-point for the optics, 80 empty bands): 39 s on 16 vCPUs (AMD EPYC).", "Together these used 43 vCPU-minutes."]}}